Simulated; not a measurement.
{"formula": "LaSeF", "space_group": "Pnma", "property": "refractive index and optical absorption", "method": {"name": "r²SCAN+rVV10 by independent particles, moved to HSE06's gap, without excitons, local fields, phonons or spin–orbit coupling", "program": "dft", "known_error": "In our tests on 54 crystals with direct gaps over 1.2 eV, it missed the refractive index measured below the gap by 3% on average, while Abbe numbers were about a quarter too high, and absorption near the edge was often only half the measured."}, "notes": ["r²SCAN+rVV10 misplaces the f levels of La, so the transitions from or to them are unreliable.", "The onsets share the error of HSE06's gap. In our tests on 150 semiconductors to which it gave 1 to 4 eV, HSE06 missed the measured gap by 0.3 eV on average, and was up to about 1 eV too narrow in ionic ones.", "Coordinates of k are in the reciprocal axes of the conventional cell.", "The remaining notes are on the crystal's structure and ground state.", "The gap in r²SCAN+rVV10 is typically 20 to 30% too narrow, by our tests."], "caution": "The crystal's structure or ground state is in some doubt; see the notes after the results.", "values": {"refractive_index_at_long_wavelengths": 2.16, "electronic_permittivity": 4.66, "refractive_index_at_589_nm": 2.26, "refractive_index_at_589_nm_by_polarisation": {"along a": 2.39, "along b": 2.16, "along c": 2.22}, "birefringence_at_long_wavelengths": 0.193, "birefringence_at_589_nm": 0.232, "abbe_number": 15, "onset_of_direct_absorption_at_1_per_μm_eV": 4.09, "onset_above_band_gap_eV": 0.09, "onset_of_direct_absorption_at_10_per_μm_eV": 4.16, "direct_absorption_at_589_nm_per_μm": 0, "efficiency_of_an_ideal_solar_cell_0.5_μm_thick_by_direct_absorption_percent": 0.0}, "structure": {"cell": {"a": 10.549, "b": 4.332, "c": 6.597}, "sites": [["La", "4c", 0.087, 0.25, 0.2321], ["Se", "4c", 0.3419, 0.25, 0.0385], ["F", "4c", 0.4538, 0.25, 0.5762]], "relaxed_in": "r²SCAN+rVV10", "starting_structure": "a guess, made by putting other elements into another crystal's structure, and relaxing or resizing it with learned potentials"}, "ground_state": {"method": "r²SCAN+rVV10", "program": "dft", "energy_above_hull_meV_per_atom": 104, "magnetic_order": "none"}, "notes_on_the_results": {"notes": ["Every transition is moved up by 0.60 eV, which makes the least direct gap 4.09 eV, as in HSE06. The band gap in HSE06 is 4.00 eV, and without phonons nothing is absorbed between the two.", "The transition across r²SCAN+rVV10's least direct gap, at a point near k = (0, 0.43, 0.38), is weak: its Kane energy 2|p|²/m is 0.86 eV, as a mean over polarisations (1.1 along a, 0.81 along b and 0.71 along c). That is summed over the 2 transitions within about 0.03 eV of the lowest. The first transition at that point whose mean Kane energy is 1 eV or more lies 0.42 eV higher. But absorption is strong just above that gap, so the transition across the least direct gap doesn't describe the edge.", "The polarisations' onsets lie close together: their spread, from where one reaches 1 per μm to where all do, is 0.01 eV.", "Up to 11 eV, the mean ε₂, smoothed by 0.1 eV, has peaks of 8.0 at 4.7 eV, 5.2 at 7.1 eV and 4.8 at 8.1 eV.", "The remaining notes are on the crystal's structure and ground state.", "The crystal lies 104 meV per atom above another structure of this formula, one from the Materials Project in space group P6_3/mmc."]}, "run_times": {"this_property": ["HSE06 single point with band energies (12 atoms, 30 k-points, bands at 11 k-points): 27 s on 16 vCPUs (AMD EPYC).", "r²SCAN+rVV10 single point with independent-particle optics (12 atoms, 60 k-points, 30-point k-mesh for the optics, 172 bands, k·p interpolation between the k-points): 89 s on 4 vCPUs (AMD EPYC).", "r²SCAN+rVV10 single point with independent-particle optics (12 atoms, 60 k-points, 1 k-point for the optics, 73 empty bands): 29 s on 4 vCPUs (AMD EPYC).", "Together these used 15 vCPU-minutes."]}}